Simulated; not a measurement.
{"fragment": "Cp", "formula": "C5H5", "abbreviations": {"Cp": "cyclopentadienyl, C5H5"}, "face": "HfN(100)", "about": "Part of a network of reactions for the thermal atomic layer deposition of HfN on itself. The slab was cut from the crystal at rev-vdW-DF2's lattice (a = 4.529 Å), and is 6.9 Å thick, with its lowest 50% of atoms held and Hf and N outermost. In rev-vdW-DF2 it had the lowest surface energy of 6 endings with the film's own formula, of 6 low-index faces that aren't polar, each in its smallest cell. In rev-vdW-DF2's tests of this slab with Cl, CO and an adatom, a finer k-mesh than the energies' moved an energy of adsorption by up to 0.02 eV (1.1%), a wider cell (where the site was the same) by 0.01 eV (0.6%), and more held layers by 0.07 eV (3.0%), where the percentages are of those energies' mean size. Its low work function can bring the program's warning of density in the vacuum, but 7.5 Å more vacuum moved the energies of NH₃, NH₂ and Br by at most 0.001 eV (0.1% of their binding). Vibrations are taken on a rigid slab, so by the reduced mass the stretch of a bond to one of its N, other than H's, can be a quarter or more too low.", "method": "Plane-wave PAW DFT. rev-vdW-DF2 made the structures and vibrations, from starts that learned potentials proposed, and r²SCAN+rVV10, optB88-vdW and RPBE are single points on those structures. optB88-vdW is close kin to rev-vdW-DF2, so their agreement shows little, and RPBE has no dispersion, so it binds large fragments too weakly. A star marks what is adsorbed. Each fragment is alone in its cell on a clean face, where a film that grows is crowded and rough. Energies are electronic, with no zero-point energy unless they say so. The slab is Hf40N40, with its lowest 40 atoms held, in a cell of 1.03 nm² by 22.5 Å, with a dipole correction. Its k-mesh is 2×2 shifted for structures and 3×3 for energies, which are extrapolated from a Gaussian smearing of 0.2 eV. Each energy had a search for lower electronic states. rev-vdW-DF2's also tested for a magnet, and the other methods have spin only where it found one. Free molecules and solids were relaxed in rev-vdW-DF2 too, in cells and meshes of their own, and each method has one cutoff for them and the slab. Atoms count as bonded within 1.22 times the sum of their covalent radii plus 0.1 Å, and hollows of different stacking aren't told apart. Wavenumbers are with the slab held still, so by the reduced mass the stretch of a bond to one of its atoms is too low, by up to about half where that atom is much the lighter.", "search": "The learned potential PET-MAD relaxed 112 starts, which were made by docking it at random sites. It then tried 96 changes to the lowest. Another learned potential relaxed 144 more starts. DFT relaxed 2 of the proposed structures.", "known_errors": ["Against 9 binding energies of H, O and small molecules on Ru, Rh and Ir, derived from measurements, the mean absolute error was 0.33 eV (29% of the mean size) in rev-vdW-DF2, 0.49 (43%) in r²SCAN+rVV10, 0.33 (29%) in optB88-vdW and 0.29 (25%) in RPBE. In rev-vdW-DF2, all of them were too strong. RPBE's error is mostly that of NH₃ and two alkanes, which it binds too weakly or not at all. In rev-vdW-DF2, 7 differences between them of over 0.2 eV (0.61 on average) were 25% off, and 100% had the right sign. So rev-vdW-DF2 missed our pass mark (0.2 eV and 25%, with differences under 50% off and 85% right in sign). Trends between faces are barely tested. No measured case had a halogen, a precursor or a large ligand, or was on Mo or a compound.", "A random 75 early fragments were searched again, about three times as hard and from another seed. In rev-vdW-DF2 that found a state over 0.1 eV lower (3% of a mean formation energy) in 6 of them, by at most 0.8 eV. The larger ones among them had had about 50 to 65 starts on PET-MAD, where later ones have 112."], "formation_energy_eV": {"reaction": "5 CH4(g) → (Cp)* + 7.5 H2(g)", "rev-vdW-DF2": 4.03, "r²SCAN+rVV10": 4.45, "optB88-vdW": 3.87, "RPBE": 5.58, "range": "1.71 eV, 38% of their mean size (0.58 eV without RPBE)", "signs": "agree"}, "in_rev-vdW-DF2": {"bonded": "C to 1 Hf (×2)", "bonds_to_the_slab_Å": {"C3–Hf(s)": [2.79], "C5–Hf(s)": [2.76]}, "own_bonds_Å": {"C1–C3": 1.42, "C3–C5": 1.43, "C5–C7": 1.42, "C1–C9": 1.42, "C7–C9": 1.42}, "bader_charge_e": -0.68, "bader_charges_e": {"C1": -0.14, "C3": -0.17, "C5": -0.18, "C7": -0.15, "C9": -0.13}, "work_function_eV": {"clean": 2.87, "with_it": 3.07}, "d_band_centre_of_the_bonded_atoms_when_clean_eV": 1.44, "largest_move_of_a_slab_atom_Å": 0.21, "wavenumbers_cm-1": "34 60 65 171 214 227 592 602 681 683 720 780 803 830 839 983 984 1028 1042 1099 1230 1335 1340 1404 1404 3044 3060 3084 3092 3113", "poses_and_their_eV_above_it_on_the_structures_mesh": [["C to 1 Hf (×2)", 0.0], ["C to 1 Hf (×5)", 0.39]], "structure_Å": "C1 0.00 0.00 2.55; H2 0.59 -0.91 2.69; C3 -1.42 0.06 2.49; H4 -2.10 -0.78 2.68; C5 -1.80 1.44 2.48; H6 -2.81 1.81 2.68; C7 -0.61 2.22 2.54; H8 -0.57 3.30 2.69; C9 0.50 1.33 2.58; H10 1.54 1.62 2.71; Hf(s) -1.63 -0.98 -0.09; Hf(s) -2.63 2.02 -0.08"}, "run_times": ["a search for a fragment's poses with the learned potential PET-MAD (90 atoms): 564 s on 16 vCPUs (AMD EPYC).", "relaxations with a learned potential, and not DFT (90 atoms): 15 s on one shared H100.", "rev-vdW-DF2 relaxation of a slab, 3 runs (80 to 90 atoms): 41 to 261 s each on 16 vCPUs (AMD EPYC, Intel Xeon).", "rev-vdW-DF2 single point on a slab, with a search for lower electronic states, 3 runs (80 to 90 atoms): 29 to 903 s each on 16 vCPUs (AMD EPYC, Intel Xeon).", "r²SCAN+rVV10 single point on a slab, with a search for lower electronic states, 2 runs (80 to 90 atoms): 224 to 399 s each on 16 vCPUs (AMD EPYC, Intel Xeon).", "optB88-vdW single point on a slab, with a search for lower electronic states, 2 runs (80 to 90 atoms): 58 to 164 s each on 16 vCPUs (AMD EPYC, Intel Xeon).", "RPBE single point on a slab, with a search for lower electronic states, 2 runs (80 to 90 atoms): 51 to 60 s each on 16 vCPUs (AMD EPYC).", "rev-vdW-DF2 force constants of an adsorbate by finite differences in the DFT code, 2 runs (90 atoms): 555 to 826 s each on 16 vCPUs (AMD EPYC)."]}